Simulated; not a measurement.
{"formula": "CuPO3F", "space_group": "P-1", "property": "Bader charges", "method": {"name": "r²SCAN, with Bader's analysis of the density", "program": "our DFT code", "known_error": "In our tests on over 100 crystals, our DFT code's and VASP's mean charges of an element differed by 0.01 e in the median, and by about 0.3 e at most, in perchlorates, where our DFT code's match a calculation with all the electrons."}, "notes": ["A Bader charge is not an oxidation state: in a salt it's usually smaller, and in an alloy it also counts how the atoms share the space.", "Our own script averages the atoms' charges, and gives any maximum of the density on a bond between two like atoms of a non-metal or metalloid to those atoms.", "The remaining notes are on the crystal's structure and ground state.", "r²SCAN can choose the wrong magnetic order, or give one to a crystal that really has none."], "caution": "The crystal's structure or ground state is in some doubt; see the notes after the results.", "values": {"mean_charges_e": {"Cu": 1.33, "P": 3.9, "O": -1.47, "F": -0.83}, "mean_basin_volumes_Å3": {"Cu": 10.8, "P": 2.8, "O": 14.5, "F": 16.6}}, "structure": {"cell": {"a": 6.141, "b": 9.311, "c": 9.939, "alpha": 62.41, "beta": 73.97, "gamma": 73.97}, "sites": [["Cu", "2i", 0.0047, 0.391, 0.189], ["Cu", "2i", 0.2164, 0.9137, 0.7206], ["Cu", "2i", 0.4384, 0.8418, 0.9895], ["P", "2i", 0.0767, 0.2151, 0.948], ["P", "2i", 0.2729, 0.0269, 0.358], ["P", "2i", 0.45, 0.4601, 0.2367], ["O", "2i", 0.0729, 0.1432, 0.2734], ["O", "2i", 0.0709, 0.3808, 0.9391], ["O", "2i", 0.1366, 0.8606, 0.9453], ["O", "2i", 0.2621, 0.0383, 0.5045], ["O", "2i", 0.2969, 0.0967, 0.9942], ["O", "2i", 0.3076, 0.6428, 0.7604], ["O", "2i", 0.3152, 0.3988, 0.1729], ["O", "2i", 0.4359, 0.6431, 0.1722], ["O", "2i", 0.4956, 0.9501, 0.7511], ["F", "2i", 0.0635, 0.2327, 0.7877], ["F", "2i", 0.2387, 0.8536, 0.3931], ["F", "2i", 0.3401, 0.4104, 0.4103]], "relaxed_in": "r²SCAN", "starting_structure": "a calculated one from the Materials Cloud three-dimensional crystals database, as copied in the data set Massive Atomic Diversity"}, "ground_state": {"method": "r²SCAN", "program": "our DFT code", "energy_above_hull_meV_per_atom": 0, "magnetic_order": "antiferromagnetic"}, "notes_on_the_results": {"notes": ["The basins leave out 7% of the cell, where the density is under 0.001 electrons per bohr³.", "The remaining notes are on the crystal's structure and ground state.", "Without a U, the gap in r²SCAN of a compound with moments on an open d shell can be several times too narrow."]}, "run_times": {"this_property": ["Our DFT code, r²SCAN single point with Bader charges (72 atoms, 48 k-points, spin-polarised): 3.8 min on 16 vCPUs (AMD EPYC)."]}}